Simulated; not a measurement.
{"formula": "BaMg4In2", "space_group": "P4_2/mnm", "property": "optical response and colour of a metal", "method": {"name": "r²SCAN", "program": "dft", "known_error": "In our tests on 21 metals, its reflectance near 633 nm missed the measured one by 4 percentage points in the median, but by 19 to 28 in copper, TiN and AuAl₂, and in an earlier test by 38 in VN."}, "notes": ["The spectrum is that of independent particles, without local fields or spin–orbit coupling. The free electrons' damping isn't calculated, but taken as 0.1 eV. The transitions between bands are smeared by 0.1 eV, and their lifetimes, which would smooth peaks and dips, are left out.", "A reflectance is a flat surface's at normal incidence, and the colour is that of its mirror reflection in daylight. They and ε are means over polarisations. The film is free-standing and has that mean ε, and the sunlight is AM1.5G. The sphere is far smaller than the wavelength, and a value for a range is a mean over photon energy. The dip is the lowest clear local minimum from 390 to 750 nm, and its place is only rough.", "The lowest plasmon is taken as the first energy at which ε₁ rises through zero with an ε₂ under 2, or under 5 if that zero is sharp. The strongest peak of energy loss can lie far higher. Over 8 eV ε₁ often grazes zero, so the plasmon can be many eV wide, and another zero could have counted. Its energy hasn't been tested against measurement."], "caution": "The crystal's structure or ground state is in some doubt; see the notes after the results.", "structure": {"cell": {"a": 8.968, "c": 4.807}, "sites": [["Ba", "2a", 0, 0, 0], ["Mg", "8i", 0.1555, 0.5904, 0], ["In", "4f", 0.2827, 0.2827, 0]], "relaxed_in": "r²SCAN", "starting_structure": "a calculated one from the Alexandria database"}, "values": {"unscreened_plasma_energy_of_free_electrons_eV": 3.27, "least_unscreened_plasma_energy_over_polarisations_eV": 3.21, "polarisation_of_plasmon_and_onset": "none, as they are those of the mean ε", "lowest_plasmon_eV": 10.33, "interband_onset_eV": null, "reflectance_percent": {"450 nm": 69, "550 nm": 68, "633 nm": 67, "650 nm": 67}, "permittivity_at_633_nm": {"ε1": -12, "ε2": 22}, "dip_in_reflectance": {"wavelength_nm": 490, "reflectance_percent": 65}, "interband_ε2": {"0.5 eV": 99, "0.75 eV": 60, "1 eV": 40, "1.25 eV": 38, "1.5 eV": 29, "2 eV": 21, "3 eV": 8.0, "5 eV": 2.8}, "plasmonic_quality_−ε1/ε2_at_633_nm": 0.56, "colour_CIELAB": {"L*": 86, "a*": 0, "b*": 0, "C*": 1}, "sunlight_absorbed_by_an_opaque_piece_percent": 31, "daylight_through_a_10_nm_film_percent": 22, "width_of_hyperbolic_range_eV": 0.0, "absorption_of_a_small_sphere_in_water_um2_per_um3": {"400 to 700 nm": 15, "700 to 1350 nm": 4.2}, "mean_interband_ε2_from_800_to_2500_nm": 50}, "ground_state": {"method": "r²SCAN", "program": "dft", "energy_above_hull_meV_per_atom": 37, "magnetic_order": "none"}, "notes_on_the_results": {"notes": ["The free electrons' plasma energy is 3.27 eV (3.2 across c and 3.4 along c). With the transitions between bands, the lowest plasmon lies at 10.33 eV, where the mean ε₁ rises through zero and ε₂, with the free electrons' part, is 0.21.", "The mean ε₂ of the transitions between bands is already over 1 at 0.3 eV, the lowest energy that is looked at, so no onset is given. A clear window, in which it stays under 1 just above the plasmon, is looked for only where the plasmon lies under 5 eV.", "At 633 nm, depending on the polarisation, it reflects 66% across c and 70% along c, a contrast of 4 points.", "The absorption of a small sphere of it in water has no strong, clear peak between 0.5 and 5 eV, but rises to 190 μm² per μm³ by 5 eV. The sphere's plasmon needs ε₁ near −3.5 and a small ε₂.", "The remaining notes are on the crystal's structure and ground state.", "Another structure of this formula, one from Alexandria in space group R-3m, lies 18 meV per atom below the crystal."]}, "run_times": {"this_property": ["r²SCAN single point with independent-particle optics (14 atoms, 160 k-points, 80-point k-mesh for the optics, 194 bands, k·p interpolation between the k-points): 84 s on 4 vCPUs (AMD EPYC)."]}}